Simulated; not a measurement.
{"formula": "Pd2AgBi", "space_group": "Fm-3m", "property": "electron–phonon coupling and superconductivity", "method": {"name": "Harmonic phonons and their coupling to the electrons by linear response in r²SCAN, without spin–orbit coupling, and then the isotropic Eliashberg equations, with an assumed μ* of 0.13, the conventional value (arXiv:cond-mat/9604124), which we take at the phonons' root mean square energy", "program": "dft", "known_error": "In our tests on 39 superconductors it gave 0.3 to 5.5 times the measured transition temperature, and typically 1.3 times, on 20 its λ was typically 1.5 times the value inferred from experiment, and a few metals that hardly superconduct, or don't, got transitions of up to 12 K."}, "notes": ["The mesh of phonons stands for a supercell 14 Å wide. The electrons' smearing of 0.4 eV, with which the phonons were calculated, can hide a weak charge-density wave. For the sums over the Fermi surface, the phonons and their coupling were interpolated onto a much denser mesh.", "Spin–orbit coupling is left out, which may matter with Bi.", "Our own script gets the gap at 0 K, which is Δ and not 2Δ, from the isotropic transition by Mitrović's fit, the coherence length from that gap, and the penetration depth from λ and the plasma energy, as means over directions for a crystal without defects."], "caution": "Some of these results are doubtful; see the notes after them.", "values": {"electron_phonon_coupling_lambda": 0.6, "lambda_by_the_element_that_moves": {"Pd": 0.33, "Ag": 0.1, "Bi": 0.17}, "three_lowest_branches_share_of_lambda_percent": 68, "most_strongly_coupled_share_of_the_zone_that_gives_half_of_lambda_percent": 36, "superconducting_temperature_K": 0.84, "superconducting_temperature_at_other_mu_star_K": {"0.10": 1.2, "0.16": 0.53}, "superconducting_temperature_anisotropic_K": 0.9, "superconducting_temperature_by_mcmillans_formula_K": 1.0, "superconducting_temperature_by_allen_and_dynes_formula_K": 1.0, "superconducting_gap_meV": 0.13, "london_penetration_depth_nm": 42, "coherence_length_nm": 860, "sommerfeld_coefficient_with_phonon_enhancement_mJ_per_K2_per_mol_of_formula_units": 5.2, "states_of_both_spins_at_fermi_level_per_eV_per_atom": 0.34, "plasma_energy_eV": 5.9, "root_mean_square_fermi_speed_1e6_m_per_s": 0.84, "coupling_weighted_logarithmic_mean_phonon_energy_meV": 5.2, "coupling_weighted_root_mean_square_phonon_energy_meV": 7.6, "lambda_times_mean_square_phonon_energy_meV2": 35, "phonon_energy_below_which_half_of_lambda_lies_meV": 5.6, "highest_phonon_energy_meV": 18}, "structure": {"cell": {"a": 6.626}, "sites": [["Pd", "8c", 0.25, 0.25, 0.25], ["Ag", "4a", 0, 0, 0], ["Bi", "4b", 0.5, 0.5, 0.5]], "relaxed_in": "r²SCAN", "starting_structure": "a calculated one from the Materials Project"}, "ground_state": {"method": "r²SCAN", "program": "dft", "energy_above_hull_meV_per_atom": 17, "magnetic_order": "none"}, "notes_on_the_results": {"notes": ["A separate calculation in PBEsol, with spin–orbit coupling, found an imaginary harmonic phonon, of 1.9i meV. That instability is slight enough to be an error of the meshes or the functional, but it makes these values less sure.", "The anisotropic transition temperature is from equations that let the gap vary over the Fermi surface, and follow the density of states away from the Fermi level. At a quarter of that temperature, the middle 90% of the states at the Fermi level have gaps of 0.094 to 0.163 meV, a spread of 51% of their mean. With a transition under 1 K, that spread is unsure, and isn't among the values.", "With an eighth of the points on the mesh for the Fermi surface, λ comes out 2% higher, and the transition within 0.1 K. The full mesh's density of states is within 3% of the converged one. The phonons' own mesh wasn't refined. The phonons were calculated directly at none of the wavevectors that would double the primitive cell, so an instability there could be missed."]}, "run_times": {"this_property": ["r²SCAN single point (4 atoms, 5×5×5 k-mesh): 6 s on 4 vCPUs (Intel Xeon).", "r²SCAN relaxation, 2 runs (4 atoms, 4 steps): 9 s (8×8×8 k-mesh) and 11 s (14×14×14 k-mesh) on 4 vCPUs (Intel Xeon).", "r²SCAN DFPT electron–phonon coupling with its ground state, Boltzmann resistivity and Eliashberg equations (4 atoms, 9×9×9 k-mesh, 3×3×3 q-mesh, 22×22×22 fine k- and q-mesh): 4.4 min on 16 vCPUs (AMD EPYC).", "Together these used 72 vCPU-minutes."]}}